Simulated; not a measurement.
{"material": "amorphous SiO₂/largely crystalline HfO₂ with an oxide layer of 75% Rb and 25% Ge", "family": "dipole layers between amorphous silica and largely crystalline hafnia", "design": {"dopant": "Rb", "codopant": "Ge", "share": 25}, "added_cations_1e14_per_cm2": {"Ge": 1.81, "Rb": 5.44}, "method": "Learned potentials made this structure. NEP89 quenched the two films, and PET-MAD relaxed them, and then, with every mass set to 25 u, melted the middle of the stack at 5000 K, held it at 3200 K for 4.5 ps, cooled it to 1400 K in 9 ps and then to 100 K, and relaxed it. r²SCAN at 500 eV (PAW, Γ point, dipole correction) then relaxed it for up to 12 steps, towards 0.12 eV/Å. Atoms tagged 0 stayed where the potentials put them, and those tagged 2 moved as one body. The undoped stacks' and crystalline oxides' values were calculated beforehand in the DFT code, with the same PAW files. A threshold shift is the vacuum step of a blank, which is the same stack with a layer of HfO₂, less this stack's.", "check_against_measurements": "This method missed its check: for six elements, differences between mean shifts were 0.32 V off, where 0.25 was allowed and predicting no change gives 0.44. That supports a large change's direction, and not its size. The other quantities are unchecked. No measured shift was compared for Ge. No measured shift was compared for Rb.", "limits": "There is no silicon channel, gate metal or fixed charge, and the layer was put at the interface by hand. The potentials have no explicit long-range electrostatics. PET-MAD's energies favour large dipoles more than r²SCAN's do, so it probably exaggerates differences between layers. The slab's free faces can set its gap. The melt's height is fixed by an assumed volume for each oxide, which the added thickness mostly repeats.", "note": "This is one small glass. Its step scatters from glass to glass by 0.6 to 1.2 V, depending on the layer, so only the mean of many is a prediction. A state's shares are as the DFT code divides it among the atoms, and another division would give other shares.", "zero_of_the_shifts": "The blank only adds HfO₂ to HfO₂, which should shift nothing, yet its vacuum step lies 0.26 ± 0.05 V from that of the stack with no layer, for an unknown cause. So the zero of these shifts is unsure by about that much, and those from the blank were mostly more negative than the measured ones.", "threshold_shift_of_all_cells_V": {"mean": -1.638, "standard_error": 0.102, "cells": 123, "mean_from_the_stack_with_no_layer": -1.373}, "r2SCAN": {"vacuum_step_hafnia_less_silica_eV": -2.314, "slab_gap_eV": 2.069, "highest_filled_state_shares": {"Si": 0.08, "O": 0.92, "Hf": 0.0, "Ge": 0.0, "Rb": 0.0}, "lowest_empty_state_shares": {"Si": 0.0, "O": 0.42, "Hf": 0.57, "Ge": 0.01, "Rb": 0.0}, "threshold_shift_V": 0.009, "largest_force_left_eV_per_angstrom": 0.074, "dopants": {"Ge": {"effective_coordination_number": 3.95, "oxygen_bond_angstrom": 1.757, "share_of_its_oxygens_on_Si": 0.43, "share_of_its_oxygens_on_Hf": 0.43}, "Rb": {"effective_coordination_number": 5.12, "oxygen_bond_angstrom": 2.927, "share_of_its_oxygens_on_Si": 0.68, "share_of_its_oxygens_on_Hf": 0.32}}, "Si_O_Si_bridges": 43, "oxygens_on_one_Si": 10, "O_O_bonds": 0}, "structure_from_the_learned_potentials": {"cell_angstrom": [10.5, 10.5, 29.0], "elements": "Si O Si Si Si O O Si O O Si O O O O O Si O Si O O O O Si O Si Si O O O O Si O O O Si Si Si O O O Si Si Si Si O Si O O O O O O Si O O Si O O O O O O O O O Si O O Si O O Hf Hf O O O O Hf O Hf O O O O O O O Hf O O O O Hf Hf O O O Hf Hf O O Hf Hf O O O Hf O O O O O O O Hf Hf O Hf O O O O O O O O Hf O Hf O Hf Hf O O Hf O Hf O Hf O Hf Hf O Ge O O O Rb Ge O Rb Rb O Rb Rb O O Rb", "tags": "000101000001100001110101011000110100001110110110101011000011010011101011212221211122111211212222122122212211221122212211112211121211211221221111111111111111111", "positions_angstrom": [[4.517, 4.554, 6.036], [3.075, 4.313, 6.73], [4.161, 9.939, 6.054], [8.075, 5.106, 13.402], [8.043, 7.101, 6.119], [4.017, 0.336, 10.128], [4.951, 3.144, 5.38], [3.866, 0.668, 8.534], [1.1, 3.578, 8.396], [8.564, 9.489, 8.485], [5.426, 1.963, 6.397], [9.291, 0.137, 10.868], [0.097, 1.983, 12.333], [9.339, 2.092, 8.125], [1.422, 2.11, 6.289], [8.844, 5.83, 5.523], [1.598, 0.598, 6.87], [7.27, 8.243, 13.411], [2.715, 9.922, 10.679], [7.774, 8.449, 10.806], [9.036, 8.365, 6.181], [2.162, 5.124, 18.061], [6.899, 2.22, 6.962], [1.818, 5.998, 11.525], [2.257, 0.732, 8.348], [5.025, 5.735, 10.986], [8.989, 9.222, 10.035], [7.51, 6.721, 7.617], [4.508, 1.939, 7.751], [8.569, 0.456, 6.228], [2.398, 8.641, 9.772], [1.1, 7.702, 9.245], [5.689, 4.797, 7.143], [5.533, 4.324, 11.432], [2.621, 10.382, 5.834], [6.006, 6.187, 7.915], [9.541, 4.578, 6.238], [8.461, 1.982, 6.743], [5.605, 7.114, 11.731], [5.539, 6.026, 9.439], [1.202, 6.28, 10.088], [9.264, 9.726, 7.018], [5.534, 1.19, 16.88], [1.719, 8.768, 13.15], [1.624, 3.633, 6.843], [1.482, 0.483, 10.78], [0.166, 0.45, 11.702], [5.227, 0.574, 5.582], [7.937, 6.059, 12.085], [0.638, 4.596, 5.979], [3.413, 5.808, 11.38], [5.017, 7.252, 7.195], [1.477, 7.202, 12.601], [7.16, 7.489, 11.955], [9.304, 4.631, 7.872], [4.519, 5.859, 5.045], [5.155, 7.275, 5.568], [0.322, 10.137, 7.062], [0.426, 9.801, 12.835], [2.964, 9.418, 12.217], [6.736, 7.377, 5.184], [0.927, 7.516, 7.723], [4.384, 8.617, 5.147], [4.37, 9.854, 7.693], [1.111, 4.564, 12.074], [9.762, 3.526, 10.359], [10.329, 3.552, 11.9], [8.979, 3.137, 5.721], [2.09, 8.803, 14.671], [10.008, 3.449, 8.757], [4.773, 1.43, 15.538], [9.155, 3.972, 12.956], [3.79, 2.894, 22.434], [2.001, 6.416, 19.714], [9.033, 1.483, 21.949], [3.792, 1.522, 23.909], [2.043, 4.012, 22.132], [3.77, 0.035, 20.234], [0.291, 2.897, 22.43], [7.166, 2.592, 20.278], [5.458, 1.221, 19.873], [0.097, 5.454, 19.437], [5.539, 1.483, 21.948], [3.788, 6.781, 23.88], [0.308, 3.653, 16.374], [9.147, 7.997, 18.323], [7.358, 4.202, 16.598], [2.045, 9.268, 22.12], [5.6, 6.661, 19.754], [2.037, 7.89, 18.322], [7.291, 4.342, 23.953], [7.588, 5.386, 19.73], [3.787, 4.339, 23.955], [0.294, 8.152, 22.401], [5.539, 5.49, 23.518], [9.039, 4.009, 22.138], [4.768, 0.213, 17.968], [3.796, 9.578, 23.939], [9.043, 0.227, 23.526], [0.332, 9.235, 18.759], [5.538, 4.01, 22.143], [0.293, 4.342, 23.947], [7.293, 8.148, 22.405], [3.835, 4.051, 18.374], [0.29, 6.782, 23.872], [5.536, 6.737, 21.926], [2.225, 2.57, 18.243], [9.044, 6.723, 19.869], [5.548, 9.266, 22.124], [2.043, 6.741, 21.922], [1.99, 10.377, 18.294], [5.548, 8.192, 18.337], [7.288, 1.524, 23.91], [0.295, 9.579, 23.939], [0.292, 1.523, 23.9], [9.051, 1.312, 19.777], [3.795, 8.149, 22.402], [7.288, 6.782, 23.881], [7.223, 3.828, 18.556], [0.345, 7.882, 20.315], [4.412, 4.357, 16.158], [9.03, 2.856, 18.433], [9.035, 6.738, 21.923], [7.297, 9.579, 23.944], [5.583, 5.142, 18.382], [3.756, 5.392, 19.954], [9.323, 0.008, 18.139], [2.042, 5.49, 23.511], [7.84, 8.623, 16.104], [7.288, 2.896, 22.436], [0.374, 2.601, 20.215], [7.518, 9.351, 17.978], [9.04, 5.49, 23.513], [0.278, 0.106, 20.198], [7.284, 7.866, 20.284], [5.546, 0.228, 23.528], [2.046, 1.485, 21.947], [0.521, 3.752, 18.215], [9.043, 9.267, 22.121], [2.046, 0.228, 23.525], [3.887, 2.657, 20.179], [2.056, 1.305, 19.839], [3.685, 9.155, 18.738], [3.81, 7.847, 20.274], [7.535, 7.414, 14.968], [8.68, 6.116, 14.573], [6.994, 0.51, 16.825], [7.2, 0.14, 19.621], [1.935, 1.127, 15.744], [6.013, 4.86, 15.691], [5.594, 2.472, 18.061], [1.477, 6.092, 15.471], [4.811, 9.25, 14.402], [6.729, 4.418, 14.036], [8.815, 2.112, 15.385], [6.772, 2.628, 9.925], [6.032, 6.629, 15.482], [10.351, 8.409, 10.096], [4.137, 3.117, 13.327]]}, "structure_after_r2SCAN": {"cell_angstrom": [10.5, 10.5, 29.0], "elements": "Si O Si Si Si O O Si O O Si O O O O O Si O Si O O O O Si O Si Si O O O O Si O O O Si Si Si O O O Si Si Si Si O Si O O O O O O Si O O Si O O O O O O O O O Si O O Si O O Hf Hf O O O O Hf O Hf O O O O O O O Hf O O O O Hf Hf O O O Hf Hf O O Hf Hf O O O Hf O O O O O O O Hf Hf O Hf O O O O O O O O Hf O Hf O Hf Hf O O Hf O Hf O Hf O Hf Hf O Ge O O O Rb Ge O Rb Rb O Rb Rb O O Rb", "tags": "000101000001100001110101011000110100001110110110101011000011010011101011212221211122111211212222122122212211221122212211112211121211211221221111111111111111111", "positions_angstrom": [[4.517, 4.554, 6.036], [3.075, 4.313, 6.73], [4.161, 9.939, 6.054], [8.405, 5.083, 13.292], [8.043, 7.101, 6.119], [4.065, 0.294, 10.11], [4.951, 3.144, 5.38], [3.866, 0.668, 8.534], [1.1, 3.578, 8.396], [8.564, 9.489, 8.485], [5.426, 1.963, 6.397], [9.367, 0.057, 10.878], [0.263, 1.887, 12.273], [9.339, 2.092, 8.125], [1.422, 2.11, 6.289], [8.844, 5.83, 5.523], [1.598, 0.598, 6.87], [7.542, 8.15, 13.372], [2.803, 9.82, 10.632], [7.849, 8.391, 10.759], [9.036, 8.365, 6.181], [3.001, 5.02, 17.956], [6.899, 2.22, 6.962], [1.962, 5.936, 11.5], [2.257, 0.732, 8.348], [5.162, 5.67, 10.985], [9.07, 9.163, 10.0], [7.51, 6.721, 7.617], [4.508, 1.939, 7.751], [8.569, 0.456, 6.228], [2.494, 8.555, 9.716], [1.176, 7.629, 9.189], [5.689, 4.797, 7.143], [5.694, 4.245, 11.358], [2.621, 10.382, 5.834], [6.006, 6.187, 7.915], [9.541, 4.578, 6.238], [8.461, 1.982, 6.743], [5.799, 6.981, 11.814], [5.578, 6.066, 9.45], [1.325, 6.234, 10.081], [9.264, 9.726, 7.018], [6.383, 1.067, 16.736], [1.848, 8.694, 13.124], [1.624, 3.633, 6.843], [1.554, 0.349, 10.732], [0.268, 0.341, 11.675], [5.227, 0.574, 5.582], [8.21, 6.001, 11.967], [0.638, 4.596, 5.979], [3.564, 5.765, 11.411], [5.017, 7.252, 7.195], [1.606, 7.12, 12.609], [7.357, 7.392, 11.92], [9.304, 4.631, 7.872], [4.519, 5.859, 5.045], [5.155, 7.275, 5.568], [0.322, 10.137, 7.062], [0.54, 9.707, 12.823], [3.076, 9.33, 12.171], [6.736, 7.377, 5.184], [0.952, 7.438, 7.69], [4.384, 8.617, 5.147], [4.37, 9.854, 7.693], [1.296, 4.463, 11.995], [9.822, 3.472, 10.36], [10.524, 3.454, 11.836], [8.979, 3.137, 5.721], [2.27, 8.764, 14.636], [10.008, 3.449, 8.757], [5.554, 1.267, 15.427], [9.396, 3.872, 12.924], [4.69, 2.77, 22.289], [2.884, 6.318, 19.569], [9.933, 1.359, 21.804], [4.692, 1.398, 23.764], [2.943, 3.888, 21.987], [4.661, -0.086, 20.108], [1.191, 2.774, 22.285], [8.043, 2.5, 20.128], [6.346, 1.11, 19.73], [0.952, 5.358, 19.29], [6.438, 1.36, 21.803], [4.688, 6.658, 23.735], [1.138, 3.529, 16.26], [10.047, 7.9, 18.152], [8.114, 4.084, 16.407], [2.945, 9.145, 21.975], [6.496, 6.547, 19.608], [2.932, 7.785, 18.177], [8.19, 4.218, 23.808], [8.489, 5.3, 19.511], [4.687, 4.216, 23.81], [1.193, 8.028, 22.256], [6.438, 5.366, 23.373], [9.939, 3.885, 21.993], [5.67, 0.09, 17.856], [4.696, 9.454, 23.794], [9.943, 0.104, 23.381], [1.228, 9.141, 18.604], [6.438, 3.886, 21.998], [1.192, 4.218, 23.802], [8.193, 8.025, 22.26], [4.672, 3.94, 18.256], [1.19, 6.658, 23.727], [6.436, 6.613, 21.781], [3.09, 2.456, 18.117], [9.929, 6.64, 19.719], [6.448, 9.143, 21.978], [2.942, 6.618, 21.777], [2.894, 10.273, 18.156], [6.452, 8.09, 18.226], [8.188, 1.4, 23.765], [1.194, 9.456, 23.794], [1.192, 1.399, 23.755], [9.932, 1.21, 19.629], [4.694, 8.025, 22.257], [8.188, 6.658, 23.736], [8.094, 3.71, 18.385], [1.236, 7.787, 20.163], [5.116, 4.2, 16.179], [9.9, 2.757, 18.294], [9.934, 6.614, 21.778], [8.197, 9.455, 23.799], [6.45, 5.021, 18.253], [4.636, 5.3, 19.819], [10.212, -0.08, 17.993], [2.942, 5.366, 23.366], [8.661, 8.512, 15.969], [8.188, 2.772, 22.291], [1.26, 2.492, 20.072], [8.408, 9.274, 17.826], [9.94, 5.366, 23.368], [1.167, 0.0, 20.048], [8.185, 7.762, 20.15], [6.445, 0.104, 23.382], [2.946, 1.362, 21.802], [1.395, 3.643, 18.1], [9.943, 9.143, 21.976], [2.946, 0.104, 23.38], [4.772, 2.533, 20.051], [2.952, 1.184, 19.702], [4.583, 9.038, 18.609], [4.699, 7.733, 20.136], [8.034, 7.38, 14.891], [9.126, 6.074, 14.4], [7.864, 0.428, 16.684], [8.098, 0.046, 19.49], [2.692, 1.062, 15.66], [6.67, 4.806, 15.71], [6.465, 2.348, 17.919], [1.379, 6.241, 15.54], [5.034, 9.034, 14.227], [7.047, 4.486, 13.964], [9.623, 1.967, 15.2], [6.847, 2.312, 10.023], [6.633, 6.59, 15.624], [10.435, 8.36, 10.057], [4.489, 3.252, 13.478]]}, "run_times": ["melt and quench of 2 cells with the learned potential PET-MAD, 64 runs (159 atoms): 2,054 to 6,371 s each on 4 vCPUs (AMD EPYC, Intel Xeon).", "r²SCAN relaxation, 125 runs (159 atoms): 105 to 773 s each on 16 vCPUs (AMD EPYC, Intel Xeon).", "HSE06 single point, 4 runs (159 atoms): 440 to 1,208 s each on 16 vCPUs (AMD EPYC, Intel Xeon)."]}